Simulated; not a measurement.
{"formula": "Rb2SrPb2S4", "space_group": "C2/m", "property": "refractive index and optical absorption", "method": {"name": "r²SCAN+rVV10 by independent particles, moved to HSE06's gap, without excitons, local fields, phonons or spin–orbit coupling", "program": "dft", "known_error": "In our tests on 54 crystals with direct gaps over 1.2 eV, it missed the refractive index measured below the gap by 3% on average, while Abbe numbers were about a quarter too high, and absorption near the edge was often only half the measured."}, "notes": ["If p, d or f levels of Pb form a band edge, spin–orbit coupling mixes them, which can brighten a weak or forbidden transition, though not one that parity forbids, and can shrink the spread between polarisations.", "The onsets share the error of HSE06's gap. In our tests on 150 semiconductors to which it gave 1 to 4 eV, HSE06 missed the measured gap by 0.3 eV on average, and was up to about 1 eV too narrow in ionic ones.", "The remaining notes are on the crystal's structure and ground state.", "With spin–orbit coupling a gap in r²SCAN+rVV10 is usually too narrow, so it needn't be nearer the real one than the gap without."], "caution": "Some of these results are doubtful; see the notes after them.", "structure": {"cell": {"a": 17.999, "b": 4.159, "c": 8.406, "beta": 117.18}, "sites": [["Rb", "4i", 0.1138, 0, 0.6831], ["Sr", "2a", 0, 0, 0], ["Pb", "4i", 0.3134, 0, 0.6717], ["S", "4i", 0.1834, 0, 0.1185], ["S", "4i", 0.4665, 0, 0.7158]], "relaxed_in": "r²SCAN+rVV10", "starting_structure": "a calculated one from the Alexandria database"}, "values": {"refractive_index_at_long_wavelengths": 2.37, "electronic_permittivity": 5.6, "refractive_index_at_589_nm": 2.64, "refractive_index_at_589_nm_by_polarisation": {"at 14° from a": 2.46, "at 42° from c": 2.69, "along b": 2.77}, "birefringence_at_long_wavelengths": 0.173, "birefringence_at_589_nm": 0.307, "abbe_number": null, "onset_of_direct_absorption_at_1_per_μm_eV": 2.07, "onset_above_band_gap_eV": 0.12, "onset_of_direct_absorption_at_10_per_μm_eV": 3.02, "direct_absorption_at_589_nm_per_μm": 1.2, "efficiency_of_an_ideal_solar_cell_0.5_μm_thick_by_direct_absorption_percent": 19.8}, "ground_state": {"method": "r²SCAN+rVV10", "program": "dft", "energy_above_hull_meV_per_atom": 40, "magnetic_order": "none"}, "notes_on_the_results": {"notes": ["Every transition is moved up by 0.34 eV, which makes the least direct gap 1.96 eV, as in HSE06. That is also its band gap, to within 0.02 eV.", "The transition across r²SCAN+rVV10's least direct gap, at Γ, is weak: its Kane energy 2|p|²/m is 0.64 eV, as a mean over polarisations. The first transition at that point whose mean Kane energy is 1 eV or more lies 0.93 eV higher.", "Some polarisation reaches 1 per μm at 1.97 eV, and at 2.88 eV all of them do, a spread of 0.91 eV. The first polarisation lies nearly perpendicular to the ab plane and the last at 5° from a, 89° apart.", "Up to 9 eV, the mean ε₂, smoothed by 0.1 eV, has peaks of 5.9 at 3.6 eV, 7.8 at 5.2 eV and 4.6 at 7.2 eV.", "Light of 589 nm lies above the direct gap, so the index there is the real part of a complex one, which we haven't tested and which can change fast with the wavelength. The mean index rises by 0.1670 from 656 to 486 nm, for an Abbe number of 9.9, which doesn't count, since the crystal absorbs at or near those wavelengths.", "Sunlight (AM1.5G) offers 15.8 mA/cm² above the band gap of 1.95 eV, of which a film 500 nm thick on a mirror, with no reflection at its front, absorbs 13.1. With only the radiative loss of a perfect absorber with that gap, a film's efficiency would be 19.8%.", "Spin–orbit coupling, which is left out, narrows the least direct gap by 0.15 eV, and may move the onsets by as much.", "The remaining notes are on the crystal's structure and ground state.", "The crystal's relaxation moved far from the starting structure.", "The crystal's strongest bonds, judged by their lengths, formed layers before its relaxation, and now form a three-dimensional network.", "Spin–orbit coupling narrows the gap in r²SCAN+rVV10 little, if at all. In our tests on such compounds of Pb, Bi or Po, that gap was typically 20 to 30% narrower than HSE06's, which may itself be too wide."]}, "run_times": {"this_property": ["HSE06 single point with band energies (9 atoms, 36 k-points, bands at 3 k-points): 13 s on 16 vCPUs (AMD EPYC).", "r²SCAN+rVV10 single point with independent-particle optics (9 atoms, 64 k-points, 32-point k-mesh for the optics, 95 bands, k·p interpolation between the k-points): 41 s on 4 vCPUs (Intel Xeon).", "r²SCAN+rVV10 single point with independent-particle optics (9 atoms, 64 k-points, 1 k-point for the optics, 23 empty bands): 32 s on 4 vCPUs (Intel Xeon).", "Together these used 8.3 vCPU-minutes."]}}